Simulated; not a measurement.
{"formula": "SmPt2Ge2", "space_group": "P4/nmm", "property": "plasma frequency and Fermi velocity", "method": {"name": "r²SCAN", "program": "Our DFT code and BoltzTraP2 26.3.1", "known_error": "In our tests on 28 metals, its plasma frequencies missed the measured ones by 13% in the median and were mostly too high, most of all in the magnets Fe and FeSn, at 1.7 and 2.6 times the measured."}, "notes": ["BoltzTraP2 interpolated the bands from 276 irreducible k-points. The sums over the Fermi surface are at 300 K, without spin–orbit coupling. The plasma frequency is Drude's, unscreened. All electrons are taken to have one mean free path λ, which isn't calculated. Correlations that make electrons heavier are left out.", "The remaining notes are on the crystal's structure and ground state.", "A real form can lie above another if it is made at high pressure or temperature. DFT can also misrank two forms, as r²SCAN puts rutile above anatase, and hcp Co above bcc.", "Sm is calculated as trivalent, with its 4f electrons held in the core, so their moment and levels are left out. Its PAW file is pslibrary's, regenerated with an added f projector that was set by agreement with VASP.", "The ground state's values with spin–orbit coupling are our DFT code's without it, plus the changes that VASP finds in r²SCAN, since our DFT code can't add it with our PAW files that hold 4f electrons in the core."], "structure": {"origin_choice": 2, "cell": {"a": 4.344, "c": 9.919}, "sites": [["Sm", "2c", 0.25, 0.25, 0.2532], ["Pt", "2a", 0.75, 0.25, 0], ["Pt", "2c", 0.25, 0.25, 0.6228], ["Ge", "2b", 0.75, 0.25, 0.5], ["Ge", "2c", 0.25, 0.25, 0.8692]], "relaxed_in": "r²SCAN", "starting_structure": "a calculated one from the Materials Project"}, "values": {"plasma_frequency_eV": 4.76, "rms_fermi_velocity_1e5_m_per_s": 5.7, "resistivity_times_mean_free_path_1e-16_ohm_m2": 13.2, "lowest_plasma_frequency_eV": 2.81, "highest_plasma_frequency_eV": 5.49, "resistivity_times_mean_free_path_along_best_axis_1e-16_ohm_m2": 10.1, "resistivity_times_mean_free_path_along_worst_axis_1e-16_ohm_m2": 33.0}, "ground_state": {"method": "r²SCAN", "program": "our DFT code", "energy_above_hull_meV_per_atom": 13, "magnetic_order_without_4f_moments": "none"}, "notes_on_the_results": {"notes": ["The plasma frequency is 5.49 eV in the ab plane and 2.81 along c, with a root mean square of 4.76. On their own k-mesh, these sums have 0.50 states per eV and atom at the Fermi level.", "The resistivity times λ is 10.1 × 10⁻¹⁶ Ω m² in the ab plane and 33.0 along c, with a harmonic mean of 13.2.", "The remaining notes are on the crystal's structure and ground state.", "The crystal lies 13 meV per atom above another structure of this formula, one built by analogy with a form of LaPt₂Ge₂, in space group P2_1/c."]}, "run_times": {"this_property": ["Our DFT code, r²SCAN single point with band energies (10 atoms, 256 k-points, bands at 50 k-points): 14 s on 4 vCPUs (AMD EPYC).", "Our DFT code, r²SCAN single point with band energies, 4 runs (10 atoms, 256 k-points): from 10 s (bands at 126 k-points) to 19 s (bands at 320 k-points) on 16 vCPUs (AMD EPYC), summing to 54 s.", "BoltzTraP2, band interpolation and Boltzmann transport, 3 runs (10 atoms): from 4 s (6 bands, 50 irreducible k-points) to 5 s (6 bands, 276 irreducible k-points) on 4 vCPUs (Intel Xeon), summing to 14 s.", "Together these used 16 vCPU-minutes."]}}